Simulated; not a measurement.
{"formula": "Co3Sn2S2", "space_group": "R-3m", "property": "Bader charges", "method": {"name": "r²SCAN, with Bader's analysis of the density", "program": "our DFT code", "known_error": "In our tests on over 100 crystals, our DFT code's and VASP's mean charges of an element differed by 0.01 e in the median, and by about 0.3 e at most, in perchlorates, where our DFT code's match a calculation with all the electrons."}, "notes": ["A Bader charge is not an oxidation state: in a salt it's usually smaller, and in an alloy it also counts how the atoms share the space.", "Our own script averages the atoms' charges, and gives any maximum of the density on a bond between two like atoms of a non-metal or metalloid to those atoms.", "Electrons between the atoms, as in an electride, count as an atom's unless the density has a maximum there.", "The values leave out spin–orbit coupling.", "The remaining notes are on the crystal's structure and ground state.", "r²SCAN can give a metal moments that are too large, or that the real one lacks, and can choose the wrong order.", "r²SCAN puts the magnetic metals Cr, Fe and Co too low in energy beside many of their compounds, so this crystal's energy above the hull may be too high."], "caution": "The crystal's structure or ground state is in some doubt; see the notes after the results.", "values": {"mean_charges_e": {"Co": 0.08, "Sn": 0.66, "S": -0.78}, "mean_basin_volumes_Å3": {"Co": 11.5, "Sn": 18.5, "S": 18.1}}, "structure": {"cell": {"a": 5.362, "c": 13.011}, "sites": [["Co", "9d", 0.5, 0, 0.5], ["Sn", "3a", 0, 0, 0], ["Sn", "3b", 0, 0, 0.5], ["S", "6c", 0, 0, 0.2804]], "relaxed_in": "r²SCAN", "starting_structure": "a measured one from the Crystallography Open Database"}, "ground_state": {"method": "r²SCAN", "program": "our DFT code", "energy_above_hull_meV_per_atom": 20, "magnetic_order": "ferromagnetic", "kind_of_order_is_decided_in_this_method": false}, "notes_on_the_results": {"notes": ["The remaining notes are on the crystal's structure and ground state.", "The magnetic order is undecided, since the lowest states are too close to rank with confidence."]}, "run_times": {"this_property": ["Our DFT code, r²SCAN single point with Bader charges (7 atoms, 1,024 k-points, spin-polarised): 44 s on 4 vCPUs (AMD EPYC)."]}}